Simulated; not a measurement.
{"formula": "Bi2O2S", "space_group": "Pnnm", "property": "refractive index and optical absorption", "method": {"name": "r²SCAN by independent particles, moved to HSE06's gap, without excitons, local fields, phonons or spin–orbit coupling", "program": "dft", "known_error": "In our tests on 54 crystals with direct gaps over 1.2 eV, it missed the refractive index measured below the gap by 3% on average, while Abbe numbers were about a quarter too high, and absorption near the edge was often only half the measured."}, "notes": ["If p, d or f levels of Bi form a band edge, spin–orbit coupling mixes them, which can brighten a weak or forbidden transition, though not one that parity forbids, and can shrink the spread between polarisations.", "The onsets share the error of HSE06's gap. In our tests on 56 compounds of Tl, Pb or Bi, HSE06 without spin–orbit coupling missed the measured gap by 0.5 eV on average, and was usually too wide.", "The remaining notes are on the crystal's structure and ground state.", "Without spin–orbit coupling, the gap in r²SCAN of a compound of Pb, Bi or Po can be far wider than the real one, as it is in PbTe and Bi₂Te₃.", "With spin–orbit coupling a gap in r²SCAN is usually too narrow, so it needn't be nearer the real one than the gap without."], "caution": "Some of these results are doubtful; see the notes after them.", "structure": {"cell": {"a": 3.92, "b": 11.965, "c": 3.849}, "sites": [["Bi", "4g", 0.1111, 0.3556, 0], ["O", "4g", 0.4232, 0.7486, 0], ["S", "2a", 0, 0, 0]], "relaxed_in": "r²SCAN", "starting_structure": "a calculated one from the Materials Project"}, "values": {"refractive_index_at_long_wavelengths": 2.95, "electronic_permittivity": 8.7, "refractive_index_at_589_nm": 3.28, "refractive_index_at_589_nm_by_polarisation": {"along a": 3.31, "along b": 3.1, "along c": 3.42}, "birefringence_at_long_wavelengths": 0.227, "birefringence_at_589_nm": 0.325, "abbe_number": null, "onset_of_direct_absorption_at_1_per_μm_eV": 2.62, "onset_above_band_gap_eV": 1.04, "onset_of_direct_absorption_at_10_per_μm_eV": 2.89, "direct_absorption_at_589_nm_per_μm": 0.27, "efficiency_of_an_ideal_solar_cell_0.5_μm_thick_by_direct_absorption_percent": 9.1}, "ground_state": {"method": "r²SCAN", "program": "dft", "energy_above_hull_meV_per_atom": 0, "magnetic_order": "none"}, "notes_on_the_results": {"notes": ["Every transition is moved up by 0.39 eV, which makes the least direct gap 2.04 eV, as in HSE06. The band gap in HSE06 is 1.58 eV, and without phonons nothing is absorbed between the two.", "The transition across r²SCAN's least direct gap, at Γ, is weak: its Kane energy 2|p|²/m is 0.86 eV, as a mean over polarisations (1.4 along a, 1.1 along b and 0.00 along c). That is summed over the 2 transitions within about 0.03 eV of the lowest. The first transition at that point whose mean Kane energy is 1 eV or more lies 0.59 eV higher.", "Direct absorption that is under 1 per μm, but can still matter in a thick piece, begins at the least direct gap of 2.04 eV.", "Some polarisation reaches 1 per μm at 2.42 eV, and at 2.71 eV all of them do, a spread of 0.29 eV. By axis, it is first reached at 2.42 eV along a, 2.60 eV along b and 2.71 eV along c.", "Up to 9 eV, the mean ε₂, smoothed, has a peak of 18 at 4.8 eV.", "Light of 589 nm lies above the direct gap, so the index there is the real part of a complex one, which we haven't tested and which can change fast with the wavelength. The mean index rises by 0.3397 from 656 to 486 nm, for an Abbe number of 6.7, which doesn't count, since the crystal absorbs at or near those wavelengths.", "Sunlight (AM1.5G) offers 26.3 mA/cm² above the band gap of 1.58 eV, of which a film 500 nm thick on a mirror, with no reflection at its front, absorbs 7.9. With only the radiative loss of a perfect absorber with that gap, a film's efficiency would be 9.1%. That counts only direct absorption. With so indirect a gap a real film also absorbs with a phonon's help, as silicon does, and could be far more efficient.", "Spin–orbit coupling, which is left out, narrows the least direct gap by 0.32 eV, and may move the onsets by as much. The absorption at 589 nm could then be much stronger. A solar cell's efficiency could be far from this one."]}, "run_times": {"this_property": ["HSE06 single point with band energies (10 atoms, 96 k-points, bands at 1 k-point): 72 s on 16 vCPUs (Intel Xeon).", "r²SCAN single point with independent-particle optics, 2 runs (10 atoms, 100 k-points): 6 s (1 k-point for the optics, 16 empty bands) and 99 s (37 empty bands) on 4 vCPUs (AMD EPYC).", "Together these used 26 vCPU-minutes."]}}